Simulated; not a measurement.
{"formula": "C24H24CoN6O4", "space_group": "P-1", "property": "magnetic ordering temperature, exchange couplings and magnons", "method": {"name": "r²SCAN+rVV10 fit to collinear orders' energies, with a classical Monte Carlo", "program": "The DFT code and UppASD 6.0.2", "known_error": "On insulators in our tests, it came within a quarter of the measured ordering temperature for 8 of 17, and was mostly too high."}, "notes": ["These values belong to the calculated collinear order, which may well not be the real one, and another order would have others.", "The couplings are from the energies of collinear orders, with the relaxed crystal held. 12 runs were made, in cells of up to 118 atoms. The k-meshes have 12 points.", "The Curie–Weiss temperature is much rougher than an ordering temperature, and can have the wrong sign where couplings compete.", "A coupling's neighbours are the number of such pairs that an atom of its first site has, on average.", "With the same couplings, quantum spins S would have mean-field and Curie–Weiss temperatures (S + 1)/S times as large as these classical ones.", "The remaining notes are on the crystal's structure and ground state.", "Without a U, the gap in r²SCAN+rVV10 of a compound with moments on an open d shell can be several times too narrow.", "r²SCAN+rVV10 can choose the wrong magnetic order, or give one to a crystal that really has none."], "caution": "Some of these results are doubtful; see the notes after them.", "structure": {"cell": {"a": 5.002, "b": 9.196, "c": 11.423, "alpha": 92.64, "beta": 87.97, "gamma": 77.3}, "sites": [["N", "2i", 0.1003, 0.9205, 0.166], ["N", "2i", 0.1034, 0.8025, 0.3269], ["N", "2i", 0.3098, 0.8759, 0.3356], ["H", "2i", 0.0202, 0.5708, 0.6707], ["H", "2i", 0.0728, 0.2121, 0.508], ["H", "2i", 0.1182, 0.345, 0.6151], ["H", "2i", 0.1914, 0.2143, 0.8004], ["H", "2i", 0.132, 0.407, 0.9034], ["H", "2i", 0.2772, 0.31, 0.2651], ["H", "2i", 0.1958, 0.6623, 0.87], ["H", "2i", 0.3006, 0.7971, 0.7092], ["H", "2i", 0.1983, 0.4985, 0.2327], ["H", "2i", 0.1769, 0.8718, 0.5769], ["H", "2i", 0.4406, 0.0136, 0.2111], ["H", "2i", 0.4794, 0.1453, 0.3936], ["Co", "1a", 0, 0, 0], ["C", "2i", 0.0197, 0.1698, 0.7741], ["C", "2i", 0.0325, 0.7121, 0.4204], ["C", "2i", 0.1949, 0.4221, 0.303], ["C", "2i", 0.2787, 0.6036, 0.4615], ["C", "2i", 0.2964, 0.4472, 0.9437], ["C", "2i", 0.2997, 0.9457, 0.2367], ["C", "2i", 0.3295, 0.5902, 0.926], ["C", "2i", 0.3545, 0.4607, 0.4048], ["C", "2i", 0.3493, 0.7993, 0.6152], ["C", "2i", 0.4264, 0.2029, 0.0408], ["C", "2i", 0.4232, 0.6448, 0.5562], ["C", "2i", 0.4663, 0.3557, 0.0176], ["O", "2i", 0.1927, 0.1777, 0.0241], ["O", "2i", 0.3739, 0.8883, 0.9199]], "relaxed_in": "r²SCAN+rVV10", "starting_structure": "a measured one from the Crystallography Open Database"}, "values": {"curie_temperature_K": null, "mean_field_temperature_K": 19, "curie_weiss_temperature_K": 19, "model_keeps_the_order": true, "magnon_bandwidth_meV": 6.6, "mean_spins_with_what_they_induce_μB": {"Co": 3.0}, "chief_couplings": [{"pair": "Co–Co", "distance_Å": 5.0, "neighbours": 2, "J_meV": 2.45}, {"pair": "Co–Co", "distance_Å": 9.2, "neighbours": 2, "J_meV": 0.04}]}, "ground_state": {"method": "r²SCAN+rVV10", "program": "dft", "energy_above_hull_meV_per_atom": 187, "magnetic_order": "ferromagnetic", "kind_of_order_is_decided_in_this_method": false}, "notes_on_the_results": {"notes": ["They are fitted to E = −Σ J e·e over pairs of unit vectors, so a positive J favours parallel spins. There are 3 couplings, out to 11.4 Å, which take in those of longer bonds. Of the couplings, 1 is too small to tell from none, and taken as none. The fit misses the energies by 0.01 meV per spin, where those energies span 5.0 meV per spin.", "All of one atom's couplings add up to: Co +4.97 meV.", "In the model this order is stable against every small turn, so no spiral, canting or other order lies lower.", "In a classical Monte Carlo (UppASD) it orders at 1.9 K, against 19 K in mean field. Its couplings of over a twentieth of the strongest join the spins only into chains. The Monte Carlo's figure then rests on what little holds the order together, and on the shape of the sample that was simulated, so it isn't given as a value. Whether and where the real crystal orders would also depend on quantum fluctuations and on the anisotropy, which is left out.", "The magnons are from linear spin-wave theory without anisotropy, and some spins twist almost freely, at least in one direction, so no stiffness is given for the long waves.", "The remaining notes are on the crystal's structure and ground state.", "Its volume ends 5% smaller than in the measured structure from which it began.", "The magnetic order is undecided, since the lowest states are too close to rank with confidence."]}, "run_times": {"this_property": ["r²SCAN+rVV10 single point, 12 runs (118 atoms, 12 k-points, spin-polarised): 32 to 54 s each on 16 vCPUs (AMD EPYC), summing to 8.7 min.", "UppASD, classical Heisenberg Monte Carlo temperature scan with the model's ground state and spin waves (1 spin and 2 couplings per cell, supercells of some thousands of spins): 15 s on 16 vCPUs (AMD EPYC).", "Together these used 2.4 vCPU-hours."]}}